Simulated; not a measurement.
{"formula": "Ta2V4Si3C3", "space_group": "C2/c", "property": "electric field gradients and quadrupole couplings", "method": {"name": "r²SCAN", "program": "dft", "known_error": "In our tests on 74 crystals, 83 quadrupole couplings of various elements lay typically 10% from the measured ones, and within 25% four times in five, though small ones can be far off."}, "notes": ["The gradients are for atoms at rest. Vzz is the tensor's principal value of largest size. A coupling is the size of eQVzz/h, for the isotope's tabulated quadrupole moment Q (Stone, IAEA, INDC(NDS)-0833, 2021). A site's number counts its element's sites in the structure's order.", "Spin–orbit coupling is left out, which can move the gradients at and beside Ta. In our tests it moved some heavy elements' by next to nothing, and Bi's in Bi₂Se₃ by over half."], "structure": {"cell": {"a": 9.016, "b": 5.211, "c": 12.553, "beta": 103.89}, "sites": [["Ta", "8f", 0.0474, 0.0827, 0.8939], ["V", "8f", 0.1125, 0.415, 0.0878], ["V", "8f", 0.2216, 0.4175, 0.4123], ["Si", "4e", 0, 0.5284, 0.25], ["Si", "8f", 0.1938, 0.1102, 0.2496], ["C", "4c", 0.25, 0.25, 0], ["C", "8f", 0.0838, 0.2515, 0.5]], "relaxed_in": "r²SCAN", "starting_structure": "a calculated one from the Open Quantum Materials Database"}, "values": {"sites": {"Ta": {"Vzz_1e21_V_per_m2": -3.93, "asymmetry": 0.2, "isotope": "181Ta", "quadrupole_coupling_size_MHz": 301, "highest_NQR_line_MHz": 64.2}, "V1": {"Vzz_1e21_V_per_m2": -0.78, "asymmetry": 0.11, "Vzz_axis": "towards a neighbouring C", "isotope": "51V", "quadrupole_coupling_size_MHz": 0.975, "highest_NQR_line_MHz": 0.209}, "V2": {"Vzz_1e21_V_per_m2": -0.8, "asymmetry": 0.43, "Vzz_axis": "towards a neighbouring C", "isotope": "51V", "quadrupole_coupling_size_MHz": 1.01, "highest_NQR_line_MHz": 0.211}, "Si1": {"Vzz_1e21_V_per_m2": -6.28, "asymmetry": 0.15}, "Si2": {"Vzz_1e21_V_per_m2": -6.2, "asymmetry": 0.16}, "C1": {"Vzz_1e21_V_per_m2": 0.29, "asymmetry": 0.12}, "C2": {"Vzz_1e21_V_per_m2": 0.19, "asymmetry": 0.74}}}, "ground_state": {"method": "r²SCAN", "program": "dft", "energy_above_hull_meV_per_atom": 63, "magnetic_order": "none"}, "notes_on_the_results": {"notes": ["By Löwdin's projections, V1's d orbitals hold 3.97 electrons, and dxy + dx²−y² − (dxz + dyz)/2 − dz² is −0.05, with z along the axis of Vzz; V2's d orbitals hold 3.97 electrons, and dxy + dx²−y² − (dxz + dyz)/2 − dz² is −0.05, with z along the axis of Vzz. These counts move charge from anions to cations, so they compare only between sites with like neighbours, and to about 0.03 electron. A positive imbalance makes Vzz more positive, but uneven p orbitals, which aren't counted, often outweigh it.", "At Ta, Si1, Si2, C1 and C2, a coarser mesh of k-points may change the gradient by up to a quarter, or by 0.04 × 10²¹ V/m² where it is small."]}, "run_times": {"this_property": ["r²SCAN single point with electric field gradients, 2 runs (24 atoms): 13 s (300 k-points) and 30 s (720 k-points) on 16 vCPUs (AMD EPYC).", "r²SCAN single point (24 atoms, 300 k-points): 31 s on 16 vCPUs (AMD EPYC).", "Together these used 20 vCPU-minutes."]}}